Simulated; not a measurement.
{"formula": "BaFeGa3", "space_group": "Pm-3m", "property": "magnetocrystalline anisotropy and orbital moments", "method": {"name": "r²SCAN with spin–orbit coupling, by second variation with a local stand-in for r²SCAN's exchange–correlation kernel in the spins' response", "program": "dft", "known_error": "We haven't tested its orbital moments against measurements."}, "notes": ["In the calculated order, spins are opposed in all of the Fe–Fe pairs at 4.74 Å and in none at 6.70 Å. The real crystal's pattern can be another.", "Orbital moments are means over a site's atoms, within atomic spheres, in second variation, and positive where parallel to the atom's spin.", "The finest k-mesh has 216 points, with 122 empty bands and a smearing of 0.1 eV.", "The remaining notes are on the crystal's structure and ground state.", "r²SCAN puts the magnetic metals Cr, Fe and Co too low in energy beside many of their compounds, so one that has been made can seem unstable, most of all where that element is among its competing phases.", "r²SCAN can give a metal moments that are too large, or that the real one lacks, and can choose the wrong order."], "structure": {"cell": {"a": 4.735}, "sites": [["Ba", "1a", 0, 0, 0], ["Fe", "1b", 0.5, 0.5, 0.5], ["Ga", "3c", 0, 0.5, 0.5]], "relaxed_in": "r²SCAN", "starting_structure": "a calculated one from the Alexandria database"}, "values": {"anisotropy_constant_MJ_per_m3": null, "orbital_moments_μB": {"spins along a": {"Fe": 0.044}}}, "ground_state": {"method": "r²SCAN", "program": "dft", "energy_above_hull_meV_per_atom": 126, "magnetic_order": "antiferromagnetic"}, "notes_on_the_results": {"notes": ["Spin–orbit coupling is added to the collinear state by second variation. In r²SCAN the spin moments within atomic spheres are Fe ±1.87 μB.", "The crystal and its order are cubic, so to second order in the coupling no direction is favoured. The fourth-order constant that is left isn't calculated. In a metal it is usually some hundredths of a MJ/m³, but can be much more where an atom has a large orbital moment."]}, "run_times": {"this_property": ["r²SCAN single point with force-theorem magnetic anisotropy (10 atoms, 6×6×6 k-mesh, spin-polarised): 25 s on 4 vCPUs (AMD EPYC)."]}}